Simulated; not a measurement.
{"what": "The passage of one Sr atom through monolayer 1T-TiS₂ with one S vacancy in the upper face.", "series": ["Metals through monolayer 1T-TiS₂ with one S vacancy in the upper face (the metal changes)", "Sr through openings in monolayer 1T-TiS₂ (the opening changes)", "Sr through sheets with one chalcogen vacancy in the upper face (the sheet changes)"], "method": "Plane-wave PAW DFT in our DFT code, with a smooth cutoff about 360 eV, Gaussian smearing of 0.05 eV, a dipole correction and a search for lower electronic states at each minimum and top. Structures, and every value that names no other method, are from r²SCAN+rVV10 on a shifted 2×2 k-mesh, at its own lattice constant. The values of HSE06+rVV10, rev-vdW-DF2, RPBE are single points at those structures, and not their own minima or saddles. HSE06's rVV10 has our DFT code's own fitted damping. RPBE has no dispersion. Each value under energies includes the change that r²SCAN+rVV10 gave on a shifted 4×4 k-mesh. The periodic cell is neutral, with one guest, and the sheet free-standing, with no substrate, metal film or field. Energies are static, with no zero-point or thermal terms, and with collinear spin and no spin–orbit coupling.", "search": "The learned potential PET-MAD-S 1.6 proposed the structures: it dropped the atom on up to ten spots of each face (or of one, where they're alike) and put it at 16 random places in the sheet, all within 2.6 Å of the defect's middle, and relaxed 15 ways through, of which 1 had its minima relaxed in DFT. The minima and tops given here were then relaxed in r²SCAN+rVV10, with every atom free and the cell fixed, the tops by a climbing elastic band. The atom was also dropped into the widest channel in r²SCAN+rVV10 itself. The path is the lowest over all those hops, which may be joined through copies by symmetry. Hops that looked far lower than the highest weren't climbed. No path was tried on which the atom stays behind in place of one of the sheet's, so a lower route may exist.", "lab_check": "The barriers are unchecked, as we found no measured one for a metal's passage through a known opening. Against related measurements, mostly on supported sheets or bulk crystals, r²SCAN+rVV10 missed two of our marks. Taking a top under the free atom's energy plus 0.3 eV as passable, it gave 4 of 5 reported outcomes (3 of them inferred with DFT's help), but not the only one that was blocked, Au at bilayer silica. For K on graphene it gave a binding 46% (0.46 eV) stronger, and a height just over 7% lower, than those on graphite, against marks of 25% and 7%. It met our marks on 6 bond lengths in graphene's holes (1.2% off on average; 4 are EXAFS fits of N-doped carbon powders) and on adatoms' sites and magnetism (5 of 6 right, but not Co's site).", "known_errors": "The search can miss a lower path or minimum. A second one, with other random starts and twice the effort, moved 5 of 58 random cases' barriers by over 0.1 eV: one down by 0.4 eV (53%), and four up by 8 to 14%. Another learned potential led DFT to a barrier over 0.1 eV lower in 2 of 27 (by 4 to 5%), and to such a deeper minimum in 1 of 28 (by 7% of its binding). Cells about twice as large moved 10 barriers by 0.05 eV on average (1.5% of their mean, but 45% of the smallest), and their binding energies by up to 7%, though the cases that depend most on the k-mesh weren't among them. In 4 cases VASP, on the same structures, differed by up to 0.02 eV in the barrier (at most 8%) and up to 0.13 eV in the binding energy (29% of that one).", "definitions": "A minimum counts if the guest has pulled none of the sheet's atoms from its place and lies within 3.4 Å of the defect's axis, or else only where no other was found. A landing is the lowest such one that an atom dropped from that side relaxed into, which can lie within the sheet, or at which the proposed paths stopped at over 1.9 Å from the middle on that side, if the way from there has the same top. A barrier is the path's top over that landing, so it leaves out the energy to get away again afterwards. The binding energy is the free atom's and the empty sheet's, less that of the deepest minimum that counts, which needn't lie on the path. A height is over the sheet's middle plane, as that lies about the atom. The solid metal is fcc Sr.", "empty_sheet": {"cell": "Ti16S31", "unstrained_lattice_constant_A": 3.411, "faces_are_alike": false, "widest_straight_channel_radius_to_the_nuclei_A": 1.9, "cell_moment_muB": {"r²SCAN+rVV10": 1.98, "HSE06+rVV10": 2.0, "rev-vdW-DF2": 1.12, "RPBE": 1.4}, "work_function_of_the_upper_face_eV": 5.68, "about": "This is the lowest form that was found from starts near the plain cut. One whose atoms have hopped to other sites could be lower.", "largest_move_as_the_opening_relaxed_A": 0.4}, "free_atom_moment_muB": {"r²SCAN+rVV10": 0.0, "HSE06+rVV10": 0.0, "rev-vdW-DF2": 0.0, "RPBE": 0.0}, "energies": {"barrier_from_above_eV": {"r²SCAN+rVV10": 3.19, "HSE06+rVV10": 2.86, "rev-vdW-DF2": 2.9, "RPBE": 3.0}, "barrier_from_below_eV": {"r²SCAN+rVV10": 3.31, "HSE06+rVV10": 3.04, "rev-vdW-DF2": 3.01, "RPBE": 3.17}, "binding_energy_eV": {"r²SCAN+rVV10": 4.75, "HSE06+rVV10": 4.4, "rev-vdW-DF2": 4.2, "RPBE": 3.77}, "top_over_the_free_atom_eV": {"r²SCAN+rVV10": -1.43, "HSE06+rVV10": -1.37, "rev-vdW-DF2": -1.19, "RPBE": -0.6}, "deepest_minimum_over_the_solid_metal_eV": {"r²SCAN+rVV10": -2.77}, "top_over_the_solid_metal_eV": {"r²SCAN+rVV10": 0.55}, "deepest_minimum_over_an_adatom_on_the_perfect_sheet_eV": {"r²SCAN+rVV10": 0.24, "HSE06+rVV10": 0.02, "rev-vdW-DF2": 0.31, "RPBE": 0.27}, "top_over_an_adatom_on_the_perfect_sheet_eV": {"r²SCAN+rVV10": 3.56, "HSE06+rVV10": 3.05, "rev-vdW-DF2": 3.32, "RPBE": 3.43}}, "agreement": {"barrier_from_above": "The 4 functionals span 0.33 eV (10% of r²SCAN+rVV10's value), and agree on the sign.", "binding_energy": "The 4 functionals span 0.98 eV (21% of r²SCAN+rVV10's value), and agree on the sign.", "top_over_the_free_atom": "The 4 functionals span 0.83 eV (58% of r²SCAN+rVV10's value), and agree on the sign."}, "rates": {"about": "log₁₀ of the passages a second of an atom at the upper landing, by Arrhenius's law with an assumed, and not calculated, attempt frequency of 10¹³ per second. It leaves out getting away on the far side, and the atom's leaving by easier ways.", "at_100_C": {"r²SCAN+rVV10": -30.1, "HSE06+rVV10": -25.6, "rev-vdW-DF2": -26.2, "RPBE": -27.5, "spread_in_decades": 4.5}, "at_400_C": {"r²SCAN+rVV10": -10.9, "HSE06+rVV10": -8.4, "rev-vdW-DF2": -8.7, "RPBE": -9.5, "spread_in_decades": 2.5}}, "landing_from_above": {"height_A": 2.27, "nearest_neighbours_A": {"S": [3.25, 3.27, 3.28, 3.3, 3.31, 3.33], "Ti": [3.43, 3.44, 3.46]}, "guest_hirshfeld_moment_muB": 0.04, "guest_bader_charge_e": 1.61, "largest_move_of_a_sheet_atom_A": 0.25, "cell_moment_muB": {"r²SCAN+rVV10": 3.76, "HSE06+rVV10": 4.0, "rev-vdW-DF2": 2.92, "RPBE": 3.19}, "about_the_moments": "On so coarse a k-mesh a hybrid can give a sheet with little or no gap a false moment.", "work_function_of_the_upper_face_eV": 4.65}, "landing_from_below": {"height_A": -3.19, "nearest_neighbours_A": {"S": [2.73, 2.73, 2.74]}, "guest_hirshfeld_moment_muB": 0.0, "guest_bader_charge_e": 1.57, "largest_move_of_a_sheet_atom_A": 0.15, "cell_moment_muB": {"r²SCAN+rVV10": 3.1, "HSE06+rVV10": 2.0, "rev-vdW-DF2": 2.94, "RPBE": 3.06}, "about_the_moments": "On the finer k-mesh r²SCAN+rVV10 gives the cell 3.87 μB, so these moments, and the splitting of any levels, come partly from the coarser one.", "work_function_of_the_upper_face_eV": 5.59}, "top_of_the_path": {"height_A": -1.25, "nearest_neighbours_A": {"S": [2.66, 2.68, 2.71], "Ti": [3.5, 3.56, 3.68]}, "guest_hirshfeld_moment_muB": 0.01, "guest_bader_charge_e": 1.51, "sheet_bonds_opened": ["S–Ti from 2.40 to 5.01 Å", "S–Ti from 2.40 to 5.22 Å", "S–Ti from 2.43 to 3.10 Å"], "sheet_bonds_made": ["S–Ti from 4.01 to 2.23 Å"], "largest_move_of_a_sheet_atom_A": 2.18, "cell_moment_muB": {"r²SCAN+rVV10": 3.99, "HSE06+rVV10": 4.0, "rev-vdW-DF2": 2.88, "RPBE": 3.44}, "work_function_of_the_upper_face_eV": 5.37, "energy_of_bending_the_sheet_alone_eV": 4.76}, "path": {"about": "From above to below, in r²SCAN+rVV10, without the finer mesh. Energies count from the landing from above, and the images' include the smearing's entropy.", "steps": [{"minimum_eV": 0.0, "height_A": 2.27, "nearest_neighbours_A": {"S": [3.25, 3.27, 3.28, 3.3, 3.31, 3.33], "Ti": [3.43, 3.44, 3.46]}}, {"hop": "climbed", "top_eV": 2.02, "images_height_A": [2.27, 2.2, 2.17, 2.06, 1.82, 1.57, 1.37], "images_eV": [0.0, 0.32, 1.46, 1.72, 2.03, 1.98, 1.93], "images_cell_moment_muB": [3.8, 3.9, 4.0, 4.0, 4.0, 4.0, 4.0]}, {"minimum_eV": 1.92, "height_A": 1.37, "nearest_neighbours_A": {"S": [2.97, 3.11, 3.12, 3.13], "Ti": [3.22, 3.31, 3.32]}}, {"hop": "climbed", "top_eV": 3.16, "images_height_A": [1.37, 0.76, 0.01, -1.25, -2.8, -3.36, -3.39, -3.33, -3.19], "images_eV": [1.93, 2.1, 2.67, 3.17, 2.35, 1.81, 0.42, 0.22, -0.12], "images_cell_moment_muB": [4.0, 4.0, 4.0, 4.0, 4.0, 4.0, 4.0, 3.9, 3.8]}, {"minimum_eV": -0.14, "height_A": -3.19, "nearest_neighbours_A": {"S": [2.73, 2.73, 2.74]}}], "crosses_this_far_from_the_axis_A": 1.2}, "structures": {"about": "Cartesian positions in Å, from r²SCAN+rVV10, of the guest and of 24 of the sheet's atoms about its way.", "cell": [[13.645, 0.0, 0.0], [-6.822, 11.817, 0.0], [0.0, 0.0, 17.0]], "empty": ["Ti -1.99 1.11 -0.25", "S -1.68 -0.97 -1.39", "S -1.72 2.87 1.35", "S -3.55 2.06 -1.51", "Ti 1.76 -4.97 0.07", "Ti -0.02 -2.27 -0.25", "S 1.62 -2.92 1.35", "S 0.01 -4.10 -1.51", "Ti 2.00 1.15 -0.21", "S 3.35 0.04 1.37", "S 1.65 -0.95 -1.35", "Ti 0.01 3.92 -0.02", "S 1.71 2.89 1.37", "S 0.00 1.90 -1.35", "Ti 3.41 -1.94 -0.01", "S 3.41 -3.95 -1.38", "S 5.14 -0.98 -1.38", "S 3.56 2.05 -1.51", "S -3.34 0.03 1.36", "Ti -1.76 -4.99 0.05", "S 0.00 -5.90 1.46", "Ti -3.42 -1.97 0.00", "S -1.64 -2.91 1.36", "S -3.42 -3.96 -1.38"], "landing_from_above": ["Sr 0.04 -0.01 2.09", "Ti -2.02 1.16 -0.45", "S -1.68 -0.97 -1.48", "S -1.63 2.75 1.32", "S -3.66 2.12 -1.55", "Ti 1.75 -5.01 0.11", "Ti 0.00 -2.33 -0.45", "S 1.56 -2.79 1.31", "S 0.00 -4.23 -1.55", "Ti 2.02 1.17 -0.46", "S 3.19 0.04 1.31", "S 1.67 -0.97 -1.47", "Ti 0.00 3.98 -0.06", "S 1.63 2.75 1.31", "S 0.00 1.93 -1.48", "Ti 3.45 -1.99 -0.05", "S 3.41 -3.98 -1.36", "S 5.15 -0.97 -1.36", "S 3.67 2.12 -1.55", "S -3.20 0.04 1.31", "Ti -1.75 -5.01 0.11", "S 0.00 -5.87 1.55", "Ti -3.45 -1.99 -0.06", "S -1.57 -2.79 1.31", "S -3.41 -3.98 -1.36"], "landing_from_below": ["Sr 0.00 -0.01 -3.24", "Ti -2.03 1.17 -0.17", "S -1.71 -0.99 -1.34", "S -1.70 2.89 1.37", "S -3.55 2.05 -1.52", "Ti 1.76 -5.01 0.04", "Ti 0.00 -2.34 -0.17", "S 1.66 -2.93 1.37", "S 0.00 -4.10 -1.53", "Ti 2.03 1.17 -0.17", "S 3.36 0.02 1.37", "S 1.71 -0.99 -1.34", "Ti 0.00 4.04 0.06", "S 1.70 2.89 1.37", "S 0.00 1.97 -1.34", "Ti 3.50 -2.02 0.05", "S 3.43 -3.94 -1.40", "S 5.13 -0.99 -1.40", "S 3.55 2.05 -1.53", "S -3.36 0.02 1.37", "Ti -1.76 -5.01 0.04", "S 0.00 -5.92 1.44", "Ti -3.50 -2.02 0.05", "S -1.66 -2.93 1.37", "S -3.43 -3.94 -1.40"], "top_of_the_path": ["Sr 0.09 -1.61 -1.41", "Ti -2.11 1.16 -0.38", "S -2.39 -0.73 -1.87", "S -1.67 2.79 1.31", "S -3.69 2.18 -1.55", "Ti 2.07 -5.08 0.00", "Ti -0.01 -3.73 1.37", "S 1.86 -2.64 1.22", "S -0.05 -4.27 -0.91", "Ti 2.16 1.13 -0.49", "S 3.36 0.06 1.20", "S 2.48 -0.62 -2.01", "Ti -0.02 3.89 -0.07", "S 1.70 2.78 1.26", "S 0.00 1.65 -1.39", "Ti 3.70 -1.80 -0.29", "S 3.44 -3.92 -1.48", "S 5.39 -0.83 -1.46", "S 3.75 2.25 -1.56", "S -3.34 0.03 1.28", "Ti -2.18 -4.97 -0.05", "S 0.16 -5.92 1.76", "Ti -3.60 -1.79 -0.21", "S -2.03 -2.86 1.41", "S -3.54 -3.92 -1.50"]}, "run_times": ["relaxation with r²SCAN+rVV10 in our DFT code (3 atoms): 6 s on 8 vCPUs (AMD EPYC).", "starting structures, relaxed by the learned potential PET-MAD-S 1.6 (47 atoms): 35 s on 4 vCPUs (AMD EPYC).", "r²SCAN+rVV10 relaxations in our DFT code, with searches for lower electronic states, 22 runs (47 to 48 atoms): 149 to 692 s each on 16 vCPUs (AMD EPYC, Intel Xeon).", "a search for resting places and paths, by the learned potential PET-MAD-S 1.6 (48 atoms): 977 s on 8 vCPUs (AMD EPYC).", "r²SCAN+rVV10 climbing elastic band in our DFT code, with a search for lower electronic states at its top, 2 runs (48 atoms): 2,012 to 2,116 s each on 16 vCPUs (Intel Xeon).", "single points in our DFT code, with searches for lower electronic states, by r²SCAN+rVV10, rev-vdW-DF2, RPBE, 5 runs (1 to 48 atoms): 43 to 2,001 s each on 16 vCPUs (AMD EPYC, Intel Xeon).", "HSE06+rVV10 single point in our DFT code, started from r²SCAN+rVV10's, with searches for lower electronic states, 4 runs (1 to 48 atoms): 19 to 76 s each on one H100.", "single points in our DFT code, with searches for lower electronic states, by r²SCAN+rVV10 (47 atoms): 258 s on 16 vCPUs (AMD EPYC 9755).", "HSE06+rVV10 single point in our DFT code, started from r²SCAN+rVV10's, with searches for lower electronic states (47 atoms): 37 s on one H200.", "r²SCAN+rVV10 relaxation of the solid metal in our DFT code (1 atoms): 51 s on 8 vCPUs (AMD EPYC)."]}